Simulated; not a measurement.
{"series": "The residual resistivity of amorphous Mo–Si–C with Mo:Si about 3:2", "what_changes": "the share of C", "about": "These values are gathered from the members' own records, and the series may have further members that aren't given here. A pair of members is compared in the methods that have both. The methods disagree on it if two put it in opposite orders, each by more than any stated margin, and it's otherwise too close to tell if one is within that margin. Signs are counted likewise. A percentage is null where the mean size is within the margin. Agreement between methods doesn't show that they're right.", "quantities": [{"quantity": "the residual resistivity, in µΩ·cm", "methods_and_checks": ["The Kubo–Greenwood formula on plane-wave DFT in VASP, with our own extrapolation from an added scattering rate η to none, in three glasses of about 140 atoms that a learned potential quenched, with their atoms at rest after relaxations by a learned potential and then PBEsol. The cells' scatter leaves a value unsure by several per cent or more, in all the methods alike, so close members' order is unsure. We haven't tested the size of the glass's cell, or the speed of its quench. This method missed its lab check on glasses. r²SCAN (or PBEsol, for one with moments) was off by a factor of 1.5 on average, where our limit for passing is 1.35, against the measured resistivities of 14 amorphous alloys of transition metals with Si, Al or N. It was too low for 12 of them, and sevenfold too low for the richest in Si. It also put two of Ti with Si in the wrong order, among three pairs that differ only in composition. All were of two elements, only one had N, and none had Cu, Ru, Rh, Ir, B, C, O or two transition metals."], "members": [{"member": "10.0 at.% C", "r²SCAN": 185.0, "PBEsol": 178.0, "LDA": 177.0}, {"member": "25.0 at.% C", "note": "Up to 12 of a cell's light atoms ended within 1.6 Å of another, and so are bonded to each other.", "r²SCAN": 219.0, "PBEsol": 207.0, "LDA": 206.0}, {"member": "40.0 at.% C", "note": "In our lab check, glasses with 65% of Si or more came out too low, by up to sevenfold. Up to 36 of a cell's light atoms ended within 1.6 Å of another, and so are bonded to each other.", "r²SCAN": 260.0, "PBEsol": 245.0, "LDA": 244.0}], "agreement": {"margin": 10.0, "all methods": {"on_each_member's_sign": {"agree": 3, "disagree": 0}, "on_each_pair's_order": {"agree": 3, "disagree": 0}}, "PBEsol against r²SCAN": {"on_each_member's_sign": {"agree": 3, "disagree": 0}, "on_each_pair's_order": {"agree": 3, "disagree": 0}, "mean_difference": -11.3, "mean_absolute_difference_as_percent_of_the_mean_size": 5.1, "mean_absolute_difference_in_changes_between_members_as_percent_of_their_mean_size": 10.7}, "LDA against r²SCAN": {"on_each_member's_sign": {"agree": 3, "disagree": 0}, "on_each_pair's_order": {"agree": 3, "disagree": 0}, "mean_difference": -12.3, "mean_absolute_difference_as_percent_of_the_mean_size": 5.6, "mean_absolute_difference_in_changes_between_members_as_percent_of_their_mean_size": 10.7}}}]}